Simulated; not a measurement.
{"formula": "Hg7P4Br6", "space_group": "P2_1/c", "property": "relaxed structure and formation energy", "method": {"name": "r²SCAN+rVV10", "program": "dft"}, "notes": ["A learned potential took the relaxation's first steps, and DFT finished it. No distortion of lower symmetry was looked for, except any that an order of spins or orbitals brings, so the crystal may be unstable against one.", "The values with spin–orbit coupling rest on a further run, with no atom moved. All the others leave it out.", "The hull is built from a list of measured and predicted phases of these elements, in the same method. Most of those were relaxed by a learned potential and then loosely by DFT, which in a few left the potential's cell as it was.", "A label such as Hg1 counts that element's sites, in the structure's order.", "Our list of phases has no other structure of this formula, so none was compared.", "The gap in r²SCAN+rVV10 is typically 20 to 30% too narrow, by our tests."], "structure": {"cell": {"a": 6.066, "b": 19.859, "c": 7.593, "beta": 104.43}, "sites": [["Hg", "2a", 0, 0, 0], ["Hg", "4e", 0.0897, 0.2347, 0.1842], ["Hg", "4e", 0.226, 0.5853, 0.9883], ["Hg", "4e", 0.4939, 0.6373, 0.5812], ["P", "4e", 0.1244, 0.1775, 0.9115], ["P", "4e", 0.1452, 0.6021, 0.6633], ["Br", "4e", 0.1863, 0.11, 0.4197], ["Br", "4e", 0.3613, 0.712, 0.1999], ["Br", "4e", 0.4012, 0.5194, 0.2803]], "relaxed_in": "r²SCAN+rVV10", "before_relaxation": {"source": "a calculated one from the Materials Project", "space_group": "P2_1/c", "cell": {"a": 6.191, "b": 20.288, "c": 7.74, "beta": 103.85}, "sites": [["Hg", "2a", 0, 0, 0], ["Hg", "4e", 0.0904, 0.2321, 0.1882], ["Hg", "4e", 0.2171, 0.5884, 0.9912], ["Hg", "4e", 0.4925, 0.6373, 0.5786], ["P", "4e", 0.1228, 0.1776, 0.9098], ["P", "4e", 0.1424, 0.6026, 0.6641], ["Br", "4e", 0.1859, 0.1123, 0.418], ["Br", "4e", 0.3622, 0.7115, 0.2057], ["Br", "4e", 0.3993, 0.5202, 0.2781]]}}, "values": {"formation_energy_eV_per_atom": -0.382, "energy_above_hull_meV_per_atom": 0, "cohesive_energy_eV_per_atom": 2.04, "band_gap_eV": 1.9, "gap_is_direct": false, "least_direct_gap_eV": 2.04, "density_g_per_cm3": 7.53, "volume_Å3_per_atom": 26.05, "magnetic_order": "none", "formation_energy_with_spin_orbit_eV_per_atom": -0.388, "band_gap_with_spin_orbit_eV": 1.89, "least_direct_gap_with_spin_orbit_eV": 2.0, "dimensions_of_bonding": 3, "is_polar": false, "nearest_neighbours_Å": {"P–P": 2.18, "Hg–P": 2.42, "Hg–Br": 2.57}, "neighbours": {"Hg1": "2 P at 2.43 Å (180° apart) and 2 Br at 3.30 Å [HgP₂Br₂, flat, with angles of 87, 93 and 180°; 2 more Br at 3.62 Å]", "Hg2": "2 P at 2.42 and 2.43 Å (160° apart) and 3 Br (1 at 3.02, 1 at 3.11 and 1 at 3.26 Å) [1 more Br at 3.62 Å]", "Hg3": "1 P at 2.42 Å and 3 Br (1 at 2.57, 1 at 2.80 and 1 at 2.99 Å) [HgPBr₃, with angles of 82 to 153°; 1 more Br at 3.49 Å]", "Hg4": "2 P at 2.44 and 2.45 Å (164° apart) and 4 Br at 3.17 to 3.29 Å [1 more Br at 3.84 Å]", "P1 and P2": "1 P at 2.18 Å and 3 Hg at 2.42 to 2.45 Å", "Br1": "2 Hg at 2.80 and 3.02 Å (104° apart)", "Br2": "5 Hg at 2.99 to 3.28 Å", "Br3": "4 Hg (1 at 2.57 and 3 at 3.22 to 3.30 Å)"}, "shortest_distances_of_other_pairs_Å": {"Hg–Hg": 3.71}, "lowest_mixture_of_other_formulas": [{"formula": "HgBr", "space_group": "I4/mmm", "share_of_atoms": 0.588, "formation_energy_eV_per_atom": -0.492, "structure_is_from": "the Materials Project"}, {"formula": "Hg2P3Br", "space_group": "Pbcn", "share_of_atoms": 0.353, "formation_energy_eV_per_atom": -0.221, "structure_is_from": "the Materials Project"}, {"formula": "P", "share_of_atoms": 0.059}], "energy_above_that_mixture_meV_per_atom": -14}, "notes_on_the_results": {"notes": ["Through its 1 to 2 P and 2 to 4 Br, each Hg shares edges with 2 to 5 Hg, and corners with 6 to 8 Hg (Hg–P/Br–Hg 81 to 145°).", "The formation energy is relative to solid Hg, black P (measured enthalpies usually start from red P or else from white P, which lies higher) and solid Br₂.", "The relaxed crystal is itself among the listed phases, one from the Materials Project, and the Materials Project or the COD lists a sample in its space group.", "No moments survive from a start with parallel spins.", "The band gap is indirect, from a point near k = (0.54, 0.08, −0.28) to a point near k = (0.24, 0, −0.02). The least direct gap lies at a point near k = (0.28, 0, −0.03). Here k is in the reciprocal axes of the conventional cell."], "on_the_method": {"known_error": "On compounds with a large volume per atom in our tests, it missed measured formation enthalpies by 0.06 eV per atom and volumes by 1.7% on average. Its competing phases and elements may have used any of our builds. Put on one zero, their energies agreed within 0.13 meV per atom in nine of ten, but about one magnetic run in fifty ended in another state."}}, "run_times": {"relaxation_and_ground_state": ["The learned potential PET-MAD, first guess at the structure, which DFT may not use (34 atoms): 13 s on 4 vCPUs (AMD EPYC).", "r²SCAN+rVV10 single point (34 atoms, 12 k-points, spin-polarised): 32 s on 16 vCPUs (AMD EPYC).", "r²SCAN+rVV10 single point (34 atoms, 10 k-points): 24 s on 4 vCPUs (AMD EPYC).", "r²SCAN+rVV10 relaxation, 2 runs (34 atoms): 28 s (40 k-points, 2 steps) and 43 s (12 k-points, 9 steps) on 16 vCPUs (AMD EPYC).", "r²SCAN+rVV10 single point with band energies, 4 runs (34 atoms, 12 k-points): from 19 s (bands at 10 k-points) to 32 s (bands at 46 k-points) on 16 vCPUs (AMD EPYC), summing to 99 s.", "r²SCAN+rVV10+SOC single point with band energies (34 atoms, 10 k-points, bands at 14 k-points): 53 s on 16 vCPUs (AMD EPYC).", "Together these used 70 vCPU-minutes."]}}